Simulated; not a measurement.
{"formula": "C15H10O3", "space_group": "Cc", "property": "electric field gradients and quadrupole couplings", "method": {"name": "r²SCAN+rVV10", "program": "dft", "known_error": "In our tests on 74 crystals, 83 quadrupole couplings of various elements lay typically 10% from the measured ones, and within 25% four times in five, though small ones can be far off."}, "notes": ["The gradients are for atoms at rest. Vzz is the tensor's principal value of largest size. A coupling is the size of eQVzz/h, for the isotope's tabulated quadrupole moment Q (Stone, IAEA, INDC(NDS)-0833, 2021). A site's number counts its element's sites in the structure's order.", "Our tests had no ²H. Where water or a CH₃, NH₃ or NH₄ group turns, a measured coupling is an average, and can be far smaller.", "The remaining notes are on the crystal's structure and ground state.", "In a crystal of molecules, the gap in r²SCAN+rVV10 was typically 35 to 45% narrower than by G₀W₀ in our tests."], "values": {"sites": {"C1": {"Vzz_1e21_V_per_m2": -3.31, "asymmetry": 0.25}, "C2": {"Vzz_1e21_V_per_m2": 4.04, "asymmetry": 0.38}, "C3": {"Vzz_1e21_V_per_m2": 3.53, "asymmetry": 0.07}, "C4": {"Vzz_1e21_V_per_m2": 2.97, "asymmetry": 0.13}, "C5": {"Vzz_1e21_V_per_m2": -3.87, "asymmetry": 0.08}, "C6": {"Vzz_1e21_V_per_m2": 2.37, "asymmetry": 0.3}, "C7": {"Vzz_1e21_V_per_m2": 1.38, "asymmetry": 0.06}, "C8": {"Vzz_1e21_V_per_m2": 2.03, "asymmetry": 0.12}, "C9": {"Vzz_1e21_V_per_m2": 3.08, "asymmetry": 0.19}, "C10": {"Vzz_1e21_V_per_m2": 2.18, "asymmetry": 0.72}, "C11": {"Vzz_1e21_V_per_m2": -3.57, "asymmetry": 0.77}, "C12": {"Vzz_1e21_V_per_m2": 2.14, "asymmetry": 0.24}, "C13": {"Vzz_1e21_V_per_m2": 3.15, "asymmetry": 0.08}, "C14": {"Vzz_1e21_V_per_m2": 2.79, "asymmetry": 0.24}, "C15": {"Vzz_1e21_V_per_m2": 2.4, "asymmetry": 0.17}, "H1": {"Vzz_1e21_V_per_m2": 2.9, "asymmetry": 0.06, "isotope": "2H", "quadrupole_coupling_size_MHz": 0.2, "highest_NQR_line_MHz": 0.153}, "H2": {"Vzz_1e21_V_per_m2": 2.89, "asymmetry": 0.07, "isotope": "2H", "quadrupole_coupling_size_MHz": 0.2, "highest_NQR_line_MHz": 0.153}, "H3": {"Vzz_1e21_V_per_m2": 2.82, "asymmetry": 0.06, "isotope": "2H", "quadrupole_coupling_size_MHz": 0.195, "highest_NQR_line_MHz": 0.149}, "H4": {"Vzz_1e21_V_per_m2": 2.9, "asymmetry": 0.07, "isotope": "2H", "quadrupole_coupling_size_MHz": 0.2, "highest_NQR_line_MHz": 0.154}, "H5": {"Vzz_1e21_V_per_m2": 2.88, "asymmetry": 0.05, "isotope": "2H", "quadrupole_coupling_size_MHz": 0.199, "highest_NQR_line_MHz": 0.152}, "H6": {"Vzz_1e21_V_per_m2": 2.23, "asymmetry": 0.22, "isotope": "2H", "quadrupole_coupling_size_MHz": 0.154, "highest_NQR_line_MHz": 0.124}, "H7": {"Vzz_1e21_V_per_m2": 2.84, "asymmetry": 0.05, "isotope": "2H", "quadrupole_coupling_size_MHz": 0.196, "highest_NQR_line_MHz": 0.15}, "H8": {"Vzz_1e21_V_per_m2": 2.93, "asymmetry": 0.06, "isotope": "2H", "quadrupole_coupling_size_MHz": 0.203, "highest_NQR_line_MHz": 0.155}, "H9": {"Vzz_1e21_V_per_m2": 2.9, "asymmetry": 0.1, "isotope": "2H", "quadrupole_coupling_size_MHz": 0.201, "highest_NQR_line_MHz": 0.155}, "H10": {"Vzz_1e21_V_per_m2": 2.84, "asymmetry": 0.07, "isotope": "2H", "quadrupole_coupling_size_MHz": 0.196, "highest_NQR_line_MHz": 0.151}, "O1": {"Vzz_1e21_V_per_m2": -14.1, "asymmetry": 0.36, "Vzz_axis": "at 86° to its shortest bond (to C)", "isotope": "17O", "quadrupole_coupling_size_MHz": 8.73, "highest_NQR_line_MHz": 2.56}, "O2": {"Vzz_1e21_V_per_m2": 14.4, "asymmetry": 0.49, "Vzz_axis": "at 49° to the line to its nearest atom, an H", "isotope": "17O", "quadrupole_coupling_size_MHz": 8.89, "highest_NQR_line_MHz": 2.56}, "O3": {"Vzz_1e21_V_per_m2": 15.3, "asymmetry": 0.15, "Vzz_axis": "at 30° to its shortest bond (to C)", "isotope": "17O", "quadrupole_coupling_size_MHz": 9.45, "highest_NQR_line_MHz": 2.82}}}, "structure": {"cell": {"a": 5.037, "b": 20.94, "c": 10.049, "beta": 96.19}, "sites": [["C", "4a", 0, 0.0146, 0], ["C", "4a", 0.0119, 0.4342, 0.2751], ["C", "4a", 0.0681, 0.3489, 0.8472], ["C", "4a", 0.1333, 0.2981, 0.7674], ["C", "4a", 0.1418, 0.3267, 0.3508], ["C", "4a", 0.15, 0.1217, 0.0605], ["C", "4a", 0.1576, 0.3763, 0.2639], ["C", "4a", 0.1708, 0.0128, 0.9005], ["C", "4a", 0.2266, 0.2156, 0.431], ["C", "4a", 0.2909, 0.2668, 0.3506], ["C", "4a", 0.3231, 0.1188, 0.9617], ["C", "4a", 0.3336, 0.065, 0.8802], ["C", "4a", 0.3649, 0.1583, 0.4295], ["C", "4a", 0.4981, 0.2594, 0.2696], ["C", "4a", 0.4881, 0.4299, 0.5787], ["H", "4a", 0.0637, 0.2207, 0.4919], ["H", "4a", 0.0569, 0.2011, 0.7098], ["H", "4a", 0.1738, 0.394, 0.847], ["H", "4a", 0.1473, 0.1644, 0.121], ["H", "4a", 0.1805, 0.0289, 0.3373], ["H", "4a", 0.2258, 0.4721, 0.0897], ["H", "4a", 0.3116, 0.1188, 0.4913], ["H", "4a", 0.2908, 0.3031, 0.7029], ["H", "4a", 0.2874, 0.3727, 0.1853], ["H", "4a", 0.3495, 0.4287, 0.6541], ["O", "4a", 0.0311, 0.4813, 0.2], ["O", "4a", 0.3493, 0.4634, 0.0188], ["O", "4a", 0.4797, 0.1712, 0.9484]], "relaxed_in": "r²SCAN+rVV10", "starting_structure": "a measured one from the Crystallography Open Database"}, "ground_state": {"method": "r²SCAN+rVV10", "program": "dft", "energy_above_hull_meV_per_atom": 215, "magnetic_order": "none"}, "notes_on_the_results": {"notes": ["By Löwdin's projections, O1's p orbital along the axis of Vzz holds 1.82 electrons, and the two across it 1.48 each on average; O2's p orbital along the axis of Vzz holds 1.34 electrons, and the two across it 1.76 each on average; O3's p orbital along the axis of Vzz holds 1.27 electrons, and the two across it 1.69 each on average. These counts move charge from anions to cations, so they compare only between sites with like neighbours, and to about 0.03 electron. In our tests such counts followed large changes of a gradient, but not always those of about 10%.", "The remaining notes are on the crystal's structure and ground state.", "Its volume ends 7% smaller than in the measured structure from which it began. The calculation leaves out thermal and zero-point expansion."]}, "run_times": {"this_property": ["r²SCAN+rVV10 single point with electric field gradients (56 atoms, 80 k-points): 34 s on 16 vCPUs (AMD EPYC).", "r²SCAN+rVV10 single point (56 atoms, 80 k-points): 46 s on 16 vCPUs (AMD EPYC).", "Together these used 21 vCPU-minutes."]}}